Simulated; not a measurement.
{"formula": "C11H10N2O5S", "space_group": "P-1", "property": "refractive index and optical absorption", "method": {"name": "r²SCAN+rVV10 by independent particles, moved to HSE06's gap, without excitons, local fields, phonons or spin–orbit coupling", "program": "dft", "known_error": "In our tests on three crystals of molecules or rare-gas atoms the refractive index was 6 to 9% too high, partly because their relaxed cells are denser than the measured ones."}, "notes": ["Local fields, which are strong in a molecule or a molecular ion, would lower the index most along its bonds, and can halve the birefringence, though they hardly changed a carbonate's.", "The onsets rest on HSE06's gap, which is too narrow in such crystals, and leave out excitons, which lower a real edge and so take back much of that error, or reverse it. In our two tests, that gap lay 0.3 and 0.4 eV above the measured edge of absorption.", "Coordinates of k are in the reciprocal axes of the conventional cell.", "The remaining notes are on the crystal's structure and ground state.", "In a crystal of molecules, the gap in r²SCAN+rVV10 was typically 35 to 45% narrower than by G₀W₀ in our tests."], "values": {"refractive_index_at_long_wavelengths": 1.69, "electronic_permittivity": 2.87, "refractive_index_at_589_nm": 1.72, "refractive_index_at_589_nm_by_polarisation": {"at 36° from c": 1.58, "at 26° from b": 1.77, "at 49° from a": 1.8}, "birefringence_at_long_wavelengths": 0.201, "birefringence_at_589_nm": 0.219, "abbe_number": 34, "onset_of_direct_absorption_at_1_per_μm_eV": 5.35, "onset_above_band_gap_eV": 0.05, "onset_of_direct_absorption_at_10_per_μm_eV": 5.41, "direct_absorption_at_589_nm_per_μm": 0, "efficiency_of_an_ideal_solar_cell_0.5_μm_thick_by_direct_absorption_percent": 0.0}, "structure": {"cell": {"a": 6.715, "b": 9.421, "c": 9.528, "alpha": 80.79, "beta": 73.76, "gamma": 87.8}, "sites": [["C", "2i", 0.0118, 0.4024, 0.2049], ["C", "2i", 0.0123, 0.742, 0.8377], ["C", "2i", 0.0722, 0.6719, 0.2769], ["C", "2i", 0.0942, 0.414, 0.6362], ["C", "2i", 0.1008, 0.9361, 0.6463], ["C", "2i", 0.1223, 0.5461, 0.6741], ["C", "2i", 0.1711, 0.1526, 0.1733], ["C", "2i", 0.1763, 0.4916, 0.1183], ["C", "2i", 0.2067, 0.6249, 0.1533], ["C", "2i", 0.2536, 0.0889, 0.0314], ["C", "2i", 0.4127, 0.1608, 0.7764], ["H", "2i", 0.0377, 0.7283, 0.9473], ["H", "2i", 0.0956, 0.7766, 0.3035], ["H", "2i", 0.2018, 0.9983, 0.5485], ["H", "2i", 0.2028, 0.3801, 0.5401], ["H", "2i", 0.2814, 0.455, 0.0221], ["H", "2i", 0.3, 0.2119, 0.1861], ["H", "2i", 0.2854, 0.1222, 0.7426], ["H", "2i", 0.3337, 0.693, 0.0835], ["H", "2i", 0.4748, 0.2608, 0.7066], ["H", "2i", 0.466, 0.9198, 0.2275], ["O", "2i", 0.2465, 0.9645, 0.0168], ["O", "2i", 0.2957, 0.6274, 0.5804], ["O", "2i", 0.3352, 0.1963, 0.9233], ["O", "2i", 0.4529, 0.6539, 0.7789], ["O", "2i", 0.4696, 0.1737, 0.4567], ["N", "2i", 0.0928, 0.0446, 0.3036], ["N", "2i", 0.1859, 0.8267, 0.7298], ["S", "2i", 0.3899, 0.7352, 0.6592]], "relaxed_in": "r²SCAN+rVV10", "starting_structure": "a measured one from the Crystallography Open Database"}, "ground_state": {"method": "r²SCAN+rVV10", "program": "dft", "energy_above_hull_meV_per_atom": 301, "magnetic_order": "none"}, "notes_on_the_results": {"notes": ["Every transition is moved up by 0.90 eV, which makes the least direct gap 5.35 eV, as in HSE06. The band gap in HSE06 is 5.30 eV, and without phonons nothing is absorbed between the two.", "The transition across r²SCAN+rVV10's least direct gap, at a point near k = (0.24, 0.47, 0.31), is weak: its Kane energy 2|p|²/m is 0.19 eV, as a mean over polarisations. The first transition at that point whose mean Kane energy is 1 eV or more lies 0.20 eV higher. But absorption is strong just above that gap, so the transition across the least direct gap doesn't describe the edge.", "Some polarisation reaches 1 per μm at 5.35 eV, and at 5.48 eV all of them do, a spread of 0.13 eV. The first polarisation lies at 52° from b and the last at 34° from c, 88° apart.", "Up to 12 eV, the mean ε₂, smoothed by 0.1 eV, has peaks of 3.9 at 5.8 eV and 1.2 at 7.8 eV."]}, "run_times": {"this_property": ["HSE06 single point with band energies (58 atoms, 12 k-points, bands at 7 k-points): 39 s on 16 vCPUs (Intel Xeon).", "r²SCAN+rVV10 single point with independent-particle optics (58 atoms, 36 k-points, 18-point k-mesh for the optics, 239 bands, k·p interpolation between the k-points): 48 s on 16 vCPUs (Intel Xeon).", "r²SCAN+rVV10 single point with independent-particle optics (58 atoms, 36 k-points, 1 k-point for the optics, 88 empty bands): 46 s on 16 vCPUs (Intel Xeon).", "Together these used 35 vCPU-minutes."]}}